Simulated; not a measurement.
{"formula": "ZnMnF4", "space_group": "Pnc2", "property": "band gap", "method": {"name": "HSE06, without phonons or spin–orbit coupling", "program": "dft"}, "notes": ["Excitations within a partly filled d shell can absorb light far below this gap.", "Coordinates of k are in the reciprocal axes of the conventional cell.", "The remaining notes are on the crystal's structure and ground state.", "r²SCAN+U can choose the wrong magnetic order, or give one to a crystal that really has none."], "structure": {"cell": {"a": 5.258, "b": 4.83, "c": 5.726}, "sites": [["Zn", "2a", 0, 0, 0], ["Mn", "2b", 0.5, 0, 0.3369], ["F", "4c", 0.1631, 0.2385, 0.2721], ["F", "4c", 0.3202, 0.7184, 0.5535]], "relaxed_in": "r²SCAN+U (U = 1.7 eV on Mn)", "starting_structure": "a calculated one from the Alexandria database"}, "values": {"band_gap_eV": 4.55, "gap_type": "indirect", "valence_top_at": "zone-boundary point k = (0.5, 0, 0)", "conduction_bottom_at": "Γ", "least_direct_gap_eV": 4.61, "least_direct_gap_at": "Γ", "sizes_of_the_largest_moments_within_atomic_spheres_μB": {"Mn": 4.24}}, "ground_state": {"method": "r²SCAN+U", "program": "dft", "energy_above_hull_meV_per_atom": 5, "band_gap_eV": 3.32, "magnetic_order": "antiferromagnetic"}, "notes_on_the_results": {"on_the_method": {"known_error": "We have no test on such salts of divalent manganese, and in our tests on ten ionic halides without moments, to which it gave 4 to 6 eV, HSE06 was 1.1 to 2.6 eV narrower than the measured band gap."}}, "run_times": {"this_property": ["HSE06 single point with band energies (12 atoms, 36 k-points, bands at 7 k-points, spin-polarised): 28 s on 16 vCPUs (AMD EPYC)."]}}